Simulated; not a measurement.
{"formula": "Sc6ReO12", "space_group": "R-3", "property": "phonon spectrum", "method": {"name": "harmonic phonons by finite displacements in r²SCAN", "program": "The DFT code for the forces and phonopy 4.13 for the interpolation, with our own scripts for the force constants and sums", "known_error": "In our tests of r²SCAN on magnetic insulators, mostly with a U, the highest optical frequency at Γ, without any longitudinal shift, was typically 1% from the measured one and at worst 35% (17 crystals), and the entropy, which lacks the spins' part, up to 22% too low (4)."}, "notes": ["The force constants are from frozen waves at 4 distinct wavevectors, on a superlattice that is at least 12 Å across.", "The LO–TO splitting is from Born charges and ε∞ found by perturbation theory with PBEsol+U, on the crystal as relaxed in PBEsol+U, with a U of 2.5 eV on Re, so the longitudinal modes and the highest frequency are less sure than the rest.", "The sums over the modes are given whether or not the crystal survives to each temperature, and leave out anharmonicity, thermal expansion and the spins' part.", "An instability between the calculated wavevectors could be missed, as could a weak one to a uniform strain.", "The Debye temperature is that of a Debye spectrum with the same mean frequency, and can lie far from the usual one, which rests on the sound waves.", "The dispersion's lines are in the reciprocal axes of the conventional cell, and run from Γ up to the wave that doubles the primitive cell. A point with * is interpolated, which is least sure for the lowest branches, and can make a real mode imaginary. At ζ = 0 the longitudinal modes have their shift for that direction.", "Wavevectors q are in the reciprocal axes of the conventional cell. After ≡ comes the shortest equivalent one.", "The values leave out spin–orbit coupling.", "The remaining notes are on the crystal's structure and ground state.", "The magnetic orders were compared without spin–orbit coupling, which is strong on Re, and can change which is lowest.", "r²SCAN can choose the wrong magnetic order, or give one to a crystal that really has none."], "caution": "The crystal's structure or ground state is in some doubt; see the notes after the results.", "structure": {"cell": {"a": 9.25, "c": 8.698}, "sites": [["Sc", "18f", 0.0329, 0.2489, 0.6401], ["Re", "3a", 0, 0, 0], ["O", "18f", 0.0243, 0.1858, 0.8818], ["O", "18f", 0.0245, 0.217, 0.3945]], "relaxed_in": "r²SCAN", "starting_structure": "a calculated one from the Materials Project"}, "values": {"has_imaginary_modes": false, "highest_frequency_cm-1": 813, "optical_frequencies_at_gamma_cm-1": [145, 145, 150, 150, 165, 174, 182, 182, 184, 184, 190, 224, 255, 256, 256, 265, 278, 278, 310, 310, 326, 341, 341, 348, 354, 373, 377, 377, 383, 383, 402, 402, 417, 424, 424, 428, 446, 450, 450, 465, 465, 493, 530, 547, 547, 567, 583, 583, 627, 631, 631, 693, 693, 812], "frequencies_at_zone_boundary_cm-1": {"q = (0, 1/2, 1) ≡ (1/2, 1/2, 0)": [62, 98, 110, 124, 133, 154, 158, 166, 167, 181, 196, 204, 213, 215, 227, 238, 243, 264, 278, 279, 292, 299, 303, 313, 321, 337, 346, 349, 354, 362, 369, 376, 378, 391, 400, 411, 432, 436, 437, 452, 458, 481, 487, 490, 505, 526, 550, 553, 572, 592, 631, 643, 666, 679, 691, 749, 810], "q = (0, 0, 3/2) ≡ (0, 1, 1/2)": [75, 105, 105, 124, 128, 139, 139, 153, 153, 201, 201, 211, 211, 225, 234, 234, 247, 247, 269, 276, 293, 299, 299, 308, 308, 338, 363, 363, 374, 375, 383, 383, 389, 396, 396, 404, 426, 427, 427, 463, 463, 469, 469, 470, 515, 515, 531, 563, 563, 596, 609, 651, 707, 707, 713, 713, 810], "q = (1/2, 0, 1/2)": [94, 105, 108, 114, 131, 144, 150, 153, 167, 172, 188, 197, 200, 208, 237, 240, 257, 262, 279, 283, 290, 292, 314, 317, 330, 346, 352, 357, 360, 362, 366, 381, 386, 400, 406, 417, 418, 432, 452, 454, 470, 472, 481, 491, 509, 534, 543, 563, 587, 601, 602, 628, 643, 686, 703, 738, 811]}, "dispersion_cm-1": {"(ζ, 0, 0)": {"ζ = 0": [0, 0, 0, 145, 150, 150, 155, 165, 174, 182, 184, 184, 190, 221, 224, 255, 256, 256, 265, 278, 282, 310, 326, 329, 341, 341, 348, 354, 373, 377, 383, 383, 391, 402, 417, 424, 424, 428, 428, 446, 450, 450, 465, 493, 530, 547, 547, 567, 575, 583, 601, 627, 631, 693, 693, 743, 812], "ζ = 3/4*": [86, 109, 110, 116, 137, 138, 151, 160, 167, 182, 192, 207, 213, 220, 234, 244, 245, 261, 264, 282, 286, 296, 305, 316, 325, 343, 347, 357, 358, 364, 371, 379, 386, 392, 401, 403, 429, 433, 441, 454, 465, 469, 476, 495, 499, 527, 541, 562, 564, 593, 629, 647, 658, 674, 711, 743, 811], "ζ = 3/2": [62, 98, 110, 124, 133, 154, 158, 166, 167, 181, 196, 204, 213, 215, 227, 238, 243, 264, 278, 279, 292, 299, 303, 313, 321, 337, 346, 349, 354, 362, 369, 376, 378, 391, 400, 411, 432, 436, 437, 452, 458, 481, 487, 490, 505, 526, 550, 553, 572, 592, 631, 643, 666, 679, 691, 749, 810]}, "(ζ, ζ, 0)": {"ζ = 0": [0, 0, 0, 145, 150, 150, 155, 165, 174, 182, 184, 184, 190, 221, 224, 255, 256, 256, 265, 278, 282, 310, 326, 329, 341, 341, 348, 354, 373, 377, 383, 383, 391, 402, 417, 424, 424, 428, 428, 446, 450, 450, 465, 493, 530, 547, 547, 567, 575, 583, 601, 627, 631, 693, 693, 743, 812], "ζ = 1/3*": [61, 89, 102, 120, 139, 148, 155, 165, 169, 178, 197, 200, 212, 221, 231, 246, 250, 257, 266, 271, 290, 296, 311, 317, 325, 339, 345, 346, 355, 364, 377, 383, 387, 392, 402, 418, 425, 434, 440, 451, 456, 473, 485, 493, 511, 525, 545, 549, 582, 590, 626, 641, 658, 681, 690, 748, 812], "ζ = 1/2": [62, 98, 110, 124, 133, 154, 158, 166, 167, 181, 196, 204, 213, 215, 227, 238, 243, 264, 278, 279, 292, 299, 303, 313, 321, 337, 346, 349, 354, 362, 369, 376, 378, 391, 400, 411, 432, 436, 437, 452, 458, 481, 487, 490, 505, 526, 550, 553, 572, 592, 631, 643, 666, 679, 691, 749, 810]}, "(0, 0, ζ)": {"ζ = 0": [0, 0, 0, 145, 145, 150, 150, 168, 174, 182, 182, 184, 184, 190, 224, 256, 256, 260, 265, 278, 278, 310, 310, 341, 341, 344, 348, 373, 377, 377, 383, 383, 402, 402, 417, 424, 424, 424, 446, 450, 450, 465, 465, 493, 518, 547, 547, 567, 583, 583, 586, 631, 631, 693, 693, 713, 812], "ζ = 3/4*": [106, 109, 109, 130, 130, 143, 155, 155, 165, 179, 179, 209, 212, 212, 239, 239, 243, 255, 269, 269, 288, 319, 319, 328, 333, 333, 350, 350, 355, 367, 367, 373, 387, 400, 400, 407, 429, 429, 448, 448, 471, 482, 487, 487, 496, 539, 539, 574, 574, 584, 607, 644, 644, 680, 726, 726, 809], "ζ = 3/2": [75, 105, 105, 124, 128, 139, 139, 153, 153, 201, 201, 211, 211, 225, 234, 234, 247, 247, 269, 276, 293, 299, 299, 308, 308, 338, 363, 363, 374, 375, 383, 383, 389, 396, 396, 404, 426, 427, 427, 463, 463, 469, 469, 470, 515, 515, 531, 563, 563, 596, 609, 651, 707, 707, 713, 713, 810]}}, "density_of_states": {"bin_width_cm-1": 50, "percent_of_modes": [0, 3, 8, 9, 9, 9, 9, 13, 9, 8, 5, 5, 4, 3, 3, 0, 2]}, "mean_frequency_cm-1": 371, "mean_frequency_by_element_cm-1": {"Sc": 272, "Re": 191, "O": 435}, "debye_temperature_of_the_mean_frequency_K": 712, "widest_gap_cm-1": 59, "branch_groups": [{"branches": 56, "range_cm-1": [0, 749], "kinetic_energy_percent": {"O": 63, "Sc": 32}}, {"branches": 1, "range_cm-1": [808, 813], "kinetic_energy_percent": {"O": 99}}], "zero_point_energy_meV_per_atom": 69.0, "vibrational_free_energy_meV_per_atom": {"50 K": 69, "100 K": 68, "200 K": 61, "298 K": 46, "600 K": -33, "1000 K": -194}, "vibrational_entropy_J_per_K_mol_atoms": {"50 K": 0.7, "100 K": 3.4, "200 K": 10.7, "298 K": 17.4, "600 K": 32.3, "1000 K": 44.4}, "isochoric_heat_capacity_J_per_K_mol_atoms": {"50 K": 1.9, "100 K": 6.6, "200 K": 14.6, "298 K": 18.8, "600 K": 23.1, "1000 K": 24.2}, "isochoric_specific_heat_at_298_K_J_per_g_K": 0.553, "mean_on_site_force_constant_N_per_m": {"Sc": 240, "Re": 620, "O": 206}, "rms_displacement_along_one_axis_at_298_K_Å": {"Sc": 0.071, "Re": 0.053, "O": 0.081}, "rms_displacement_along_one_axis_at_0_K_Å": {"Sc": 0.042, "Re": 0.026, "O": 0.055}, "rms_displacement_by_axis_at_298_K_Å": {"Sc": {"c": 0.068, "perpendicular to c": 0.073}, "Re": {"c": 0.054, "perpendicular to c": 0.053}, "O": {"c": 0.074, "perpendicular to c": 0.084}}}, "ground_state": {"method": "r²SCAN", "program": "dft", "energy_above_hull_meV_per_atom": 14, "magnetic_order": "antiferromagnetic", "kind_of_order_is_decided_in_this_method": false}, "notes_on_the_results": {"notes": ["The optical frequencies at Γ are without the shift of the longitudinal modes, which takes none above the highest.", "The zone's boundary is listed only where a wave doubles the cell. The softest mode there has 60% of its kinetic energy on Sc and 40% on O, and moves the atoms mostly perpendicular to c. O moves furthest.", "The forces are those of its calculated antiferromagnetic order at 0 K.", "The remaining notes are on the crystal's structure and ground state.", "The magnetic order is undecided, since the lowest states are too close to rank with confidence.", "The gap depends on the order: in r²SCAN and on the same k-points, another state, with a net moment of 1.0 μB per formula unit, has a gap that is 0.15 eV narrower.", "Without a U, the gap in r²SCAN of a compound with moments on an open d shell can be several times too narrow."]}, "run_times": {"this_property": ["r²SCAN single point, 92 runs (spin-polarised): from 2.0 min (38 atoms, 144 k-points) to 5.7 min (76 atoms, 72 k-points) on 16 vCPUs, summing to 6.0 h.", "PBEsol+U single point (38 atoms, 3×3×3 k-mesh, spin-polarised): 10 s on 4 vCPUs (AMD EPYC 9R45).", "PBEsol+U single point (38 atoms, 3×3×3 k-mesh, spin-polarised): 9 s on 16 vCPUs (Intel Xeon).", "PBEsol+U search for the lowest filling of the orbitals (38 atoms, 9 k-points, spin-polarised, light settings): 53 s on 4 vCPUs (AMD EPYC 9R45).", "PBEsol+U relaxation (38 atoms, 50 k-points, spin-polarised, 6 steps): 40 s on 4 vCPUs (Intel Xeon 6975P-C).", "PBEsol+U single point, 2 runs (38 atoms, spin-polarised): 13 s (108 k-points) and 16 s (128 k-points) on 16 vCPUs (AMD EPYC).", "PBEsol+U single point with band energies, 2 runs (38 atoms, 108 k-points, spin-polarised): 34 s (bands at 46 k-points) and 42 s (bands at 81 k-points) on 16 vCPUs (AMD EPYC).", "PBEsol+U DFPT permittivity and Born charges with their ground state (38 atoms, 4×4×4 k-mesh, further k-points of its own for the field's response, spin-polarised): 69 s on 16 vCPUs (AMD EPYC).", "phonopy, phonon spectrum and thermal properties from given force constants (19 atoms): 4 s on 4 vCPUs (AMD EPYC).", "phonopy, phonon density of states from given force constants (19 atoms): 3 s on 4 vCPUs (AMD EPYC).", "phonopy, phonon dispersion from given force constants (19 atoms): 2 s on 4 vCPUs (AMD EPYC).", "Together these used 96 vCPU-hours."]}}